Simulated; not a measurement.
{"formula": "KZn4(BO3)3", "space_group": "P2/c", "property": "an insulator's band gap by Slater's half-occupation idea, a semilocal stand-in for GW", "method": {"name": "the DFT-1/2 method, starting from the crystal as relaxed in r²SCAN", "program": "VASP 6.6.1; Quantum ESPRESSO 7.5 for the free atoms' tabulated potentials", "run_in": "PBEsol-1/2", "in_general": "Ferreira, Marques and Teles's method (2008) adds to PBEsol the change in an atom's potential on losing half an electron, cut off to give the widest gap. It is self-consistent, without spin–orbit coupling. Against Tran and Blaha's measured gaps (2017), ours average 0.3 eV too wide for 32 semiconductors (at worst 1.0), and too narrow for five wide-gap oxides (0.5), seven wide-gap halides (1.0), and copper(I) oxide and halides (0.9). Quantum ESPRESSO's atomic code gives that change in the potential, and VASP the levels. Our own scripts trim the change, add it to the PAW data, choose the shells and radii, and find the band edges.", "caveats": ["Its base functional and its rule for d shells were kept here partly because the alternatives overshot measured gaps further, and this crystal may have been among those compared."]}, "structure": {"cell": {"a": 6.891, "b": 4.99, "c": 12.508, "beta": 92.81}, "sites": [["K", "2e", 0, 0.2012, 0.25], ["Zn", "4g", 0.208, 0.337, 0.5601], ["Zn", "4g", 0.4881, 0.1515, 0.1231], ["B", "2f", 0.5, 0.6557, 0.25], ["B", "4g", 0.1868, 0.1507, 0.9502], ["O", "2f", 0.5, 0.3793, 0.25], ["O", "4g", 0.039, 0.2497, 0.8882], ["O", "4g", 0.2576, 0.1091, 0.4337], ["O", "4g", 0.2742, 0.2943, 0.0347], ["O", "4g", 0.4072, 0.2066, 0.6674]], "relaxed_in": "r²SCAN", "starting_structure": "a measured one from the Crystallography Open Database"}, "values": {"band_gap_in_PBEsol-1/2_in_eV": 5.6, "excess_of_the_least_direct_gap_over_the_band_gap_in_PBEsol-1/2_in_eV": 0.02}, "notes_on_the_results": {"notes": ["Band gap in PBEsol-1/2, by VASP, on the structure that r²SCAN gave: 5.60 eV, indirect, from the zone-boundary point k = (0.5, 0.5, −0.5) to Γ. The least direct gap is 5.62 eV, at Γ. Here k is in the reciprocal axes of the conventional cell.", "In plain PBEsol, the valence top's projection on the atoms' orbitals is 81% O p and 16% Zn d. Zn 3d held at least a quarter of the top at a later stage, once another shell had been corrected. Half an electron was taken from each of O 2p and Zn 3d.", "The radii were scanned on a coarser k-mesh, where plain PBEsol gives a gap of 2.85 eV. Each shell was scanned with the other kept shells corrected. With O 2p's potential cut off at 1.27, 1.48 and 1.74 Å, the gap is 5.36, 5.60 and 5.37 eV, against 3.09 without it, so 1.49 Å was taken, at the peak of a curve through those. With Zn 3d's potential cut off at 0.68, 0.79 and 0.93 Å, the gap is 5.56, 5.60 and 5.56 eV, against 4.84 without it, so 0.79 Å was taken.", "With the correction, the projection is 83% O p and 16% Zn d at the valence top, and 45% Zn s, 33% O s and 11% K s at the conduction bottom. Only 49% of the bottom projects on the atoms' orbitals, so much of it lies outside their spheres, which those shares don't show.", "Band gap in r²SCAN itself, by our DFT code in the ground state: 3.43 eV, indirect, from the zone-boundary point k = (0.5, 0.5, −0.5) to Γ."]}, "run_times": {"this_calculation": ["VASP, PBEsol-1/2 ground state and band-edge search, with the coarser runs that choose the correction (34 atoms, 24 k-points): 22 min on 16 vCPUs (AMD EPYC)."]}}